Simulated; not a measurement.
{"formula": "Na2Pb3ThS6", "space_group": "C2/m", "property": "band gap", "method": {"name": "HSE06, without phonons or spin–orbit coupling, but for the values that name the coupling", "program": "dft", "known_error": "In our tests on 56 compounds of Tl, Pb or Bi, HSE06 without spin–orbit coupling missed the measured gap by 0.5 eV on average, and was usually too wide."}, "notes": ["The change that spin–orbit coupling makes to the gap is from HSE06 made self-consistent with it.", "In our tests on 16 gaps under 4 eV, HSE06 with the coupling was 0.2 eV narrower than measured on average, and it can be 1 eV narrower in an ionic crystal.", "Coordinates of k are in the reciprocal axes of the conventional cell."], "values": {"band_gap_eV": 2.66, "gap_type": "direct", "valence_top_at": "zone-boundary point k = (0, 0, 0.5)", "conduction_bottom_at": "zone-boundary point k = (0, 0, 0.5)", "least_direct_gap_eV": 2.66, "band_gap_with_spin_orbit_eV": 2.27, "least_direct_gap_with_spin_orbit_eV": 2.27}, "structure": {"cell": {"a": 7.135, "b": 12.322, "c": 7.242, "beta": 108.69}, "sites": [["Na", "4g", 0, 0.167, 0], ["Pb", "2c", 0, 0, 0.5], ["Pb", "4h", 0, 0.3323, 0.5], ["Th", "2b", 0, 0.5, 0], ["S", "4i", 0.2652, 0, 0.2466], ["S", "8j", 0.238, 0.3416, 0.234]], "relaxed_in": "r²SCAN+rVV10", "starting_structure": "a calculated one from the Alexandria database"}, "ground_state": {"method": "r²SCAN+rVV10", "program": "dft", "energy_above_hull_meV_per_atom": 8, "band_gap_eV": 2.37, "band_gap_with_spin_orbit_eV": 1.97, "magnetic_order": "none"}, "run_times": {"this_property": ["HSE06 single point with band energies (12 atoms, 36 k-points, bands at 5 k-points): 21 s on 16 vCPUs (AMD EPYC).", "HSE06 single point (12 atoms, 18 k-points): 12 s on 16 vCPUs (AMD EPYC).", "HSE06+SOC single point (12 atoms, 18 k-points): 65 s on 16 vCPUs (Intel Xeon).", "Together these used 26 vCPU-minutes."]}}